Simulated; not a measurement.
{"formula": "Fe3As", "space_group": "Pm-3m", "property": "magnetic ground state among collinear orders", "method": {"name": "r²SCAN", "program": "dft", "known_error": "On metals of V to Ni other than oxides and halides in our tests, it told rightly whether a magnet has a net moment or is an antiferromagnet in 82 of 96, made strong magnets' net moments 14% too large on average, and gave moments to 13 of 22 that have no magnetic order. Its competing phases and elements may have used any of our builds. Put on one zero, their energies agreed within 0.13 meV per atom in nine of ten, but about one magnetic run in fifty ended in another state."}, "notes": ["The moments are spins alone, and a site's is that within a sphere whose radius is about 0.4 of its atom's shortest bond.", "Moments that are too large can reverse the polarisation's sign, as they do in iron.", "r²SCAN puts the magnetic metals Cr, Fe and Co too low in energy beside many of their compounds, so one that has been made can seem unstable, most of all where that element is among its competing phases.", "In our tests r²SCAN made most magnetic metals' net moments too large, a few by over half. A weak moment can be several times too large, and even a large one may not be real."], "caution": "Some of these results are doubtful; see the notes after them.", "values": {"magnetic_order": "ferromagnetic", "kind_of_order_is_decided_in_this_method": true, "net_moment_μB_per_formula_unit": 8.63, "magnetisation_T": 1.97, "site_moments_μB": {"Fe": 2.92}, "spin_polarisation_at_fermi_level_percent": -20, "list_of_orders": [{"order": "parallel spins", "energy_meV_per_magnetic_atom": 0}, {"order": "spins opposed in 1/4 of the Fe–Fe pairs at 2.62 Å and half of the other Fe–Fe pairs at 3.71 Å", "energy_meV_per_magnetic_atom": 131}, {"order": "spins opposed in 1/3 of the Fe–Fe pairs at 2.62 Å and 1/3 of the other Fe–Fe pairs at 3.71 Å", "energy_meV_per_magnetic_atom": 151}]}, "structure": {"cell": {"a": 3.708}, "sites": [["Fe", "3c", 0, 0.5, 0.5], ["As", "1a", 0, 0, 0]], "relaxed_in": "r²SCAN", "starting_structure": "a calculated one from the Open Quantum Materials Database"}, "ground_state": {"method": "r²SCAN", "program": "dft", "energy_above_hull_meV_per_atom": 7}, "notes_on_the_results": {"notes": ["By their coarse meshes of k-points, the list's energies can be several meV off.", "The polarisation is averaged over about 0.1 eV, and is negative since it favours the minority spin.", "This is the lowest state found from eight collinear starts. The list's distances and energies, per Fe, are from rougher runs with fewer k-points, on the structure relaxed from parallel spins. With the two compared states relaxed and with the full k-points, the best other state of short period (spins opposed in 1/3 of the Fe–Fe pairs at 2.62 Å and 1/3 of other Fe–Fe at 3.71 Å) lies 120 meV per Fe higher. An order that turns over less often, as with two layers up and two down, or unevenly, as with one spin in four, lies closer to parallel spins, at +103 meV per Fe with the full k-points, but isn't counted as the best other state. The list leaves out further states, from +196 up."]}}